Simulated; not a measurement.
{"reaction": "AlMe2(NHEt) → AlMe2 + NHEt", "what": "Loss of NHEt from (ethylamido)dimethylaluminium as a radical, in the gas", "ligands": {"Me": "methyl", "NHEt": "ethylamido"}, "about": "Each species is calculated as one uncharged molecule in vacuum, in its lowest form found, whatever its form in a real solid, liquid or vapour. Molecules are chosen to fill series, and some have never been made.", "series": ["Loss of NHEt from MMe2(NHEt) as a radical, in the gas", "Loss of X from AlMe2X as a radical, in the gas"], "method": {"program": "Our DFT code, in Gaussian basis sets, with all electrons and scalar relativity (X2C).", "structures": "Shapes, conformers and spins were searched with the learned potential OrbMol-v2. The lowest few of each spin were then relaxed in PBE0-D3(BJ), which also gave the harmonic vibrations. That used x2c-TZVPPall on C and H, and the energies' basis on other atoms.", "energies": "Single points on those structures, each with a search for lower electronic states, in x2c-TZVPPall (quadruple zeta from K on) with added diffuse functions, and with no counterpoise correction. Open shells are unrestricted, and so is a singlet where that lowers it. Each species has the spin that is lowest in ωB97M-V, which is the main method. ωB97M(2) is a double hybrid.", "CCSD(T)": "On restricted Hartree–Fock orbitals, in x2c-TZVPPall, plus MP2's change on going to x2c-QZVPPall with added diffuse functions. Hf to Hg instead have cc-pwCVTZ-PP and cc-pwCVQZ-PP, with core potentials. The valence is correlated, with any shells just under it, and the rest is frozen. It isn't extrapolated to a complete basis.", "ωB97M-V in PySCF": "A repeat in a second code, PySCF, on the same structures, in def2-TZVPPD, which has core potentials beyond Kr and otherwise no relativity.", "thermal_terms": "An ideal gas at 1 bar, of rigid rotors with PBE0-D3(BJ)'s unscaled harmonic vibrations. The entropy of modes under about 100 cm⁻¹ is damped by Grimme's formula. Only one conformer counts, so entropies and free energies of floppy molecules are rough. All the methods share these terms, and the spin–orbit shift.", "charges_and_bond_orders": "Intrinsic charges and spin populations come from our DFT code's own form of intrinsic atomic orbitals, and bond orders are Wiberg–Mayer indices in similar orbitals.", "spin_orbit_coupling": "Only degenerate radicals' first-order lowering is counted, from their PBE0 orbitals, or for a free atom from our DFT code's built-in PBE atom."}, "check_against_measurements": "This reaction counts as unchecked, as the check had too few cases like it. On 36 measured main-group bond enthalpies (nearly all to H, halogens or alkyls, and none of them to Ga or In), ωB97M-V is off by a mean of 10 kJ/mol (3.1%), and passes the marks that were set beforehand.", "check_of_the_search": "Of 139 random reactions that were searched again, with 2.5 times the effort and other random starts, 0 of 263 species and 2 of 32 saddles came out over 4 kJ/mol lower. The largest fall in a barrier was 41 kJ/mol (13%). The reaction enthalpies moved by a mean of 0.1 kJ/mol (0.04%). That leaves out 1 whose repeat hadn't ended.", "products_less_reactants": {"enthalpy_at_298_K_kJ_per_mol": {"ωB97M-V": 432.7, "PBE0-D3(BJ)": 403.8, "r²SCAN-D4": 398.1, "ωB97M(2)": 432.0, "CCSD(T)": 429.7, "ωB97M-V in PySCF": 432.6}, "agreement": "The 6 values agree on its sign. They span 35 kJ/mol, or 8% of ωB97M-V's.", "its_parts_kJ_per_mol": {"ωB97M-V electronic energy": 447.8, "spin–orbit shift": 0.0, "PBE0-D3(BJ) zero-point energy": -17.2, "heating to 298 K": 2.0}, "PBE0-D3(BJ)_entropy_at_298_K_J_per_mol_K": 170, "ωB97M-V_Gibbs_energy_at_1_bar_kJ_per_mol": {"298 K": 382, "500 K": 346, "700 K": 310}, "D3(BJ)_dispersion's_part_of_PBE0's_value_kJ_per_mol": 8.0}, "the_broken_bond_in_PBE0-D3(BJ)": {"ligand": "NHEt", "distances_Å": {"Al–N": 1.776}, "bond_order": 0.96, "relaxed_force_constant_N_per_m": 376, "ligand's_intrinsic_charge_e": -0.38, "ligand's_Bader_charge_e": -0.81, "electronic_energy_to_part_the_unrelaxed_fragments_kJ_per_mol": 427, "their_relaxation_afterwards_kJ_per_mol": {"the rest": -2, "the ligand": -7}}, "ceilings_on_the_rate": {"method": "A rough ceiling, as no path was searched: the equilibrium constant, times the rate at which the two products would rejoin if every collision of hard spheres 5 Å across did so, and at most kT/h. A barrier to rejoining, a change of spin or the need to line up makes the real rate lower, perhaps by powers of ten. It's the forward rate alone, in the high-pressure limit, so a small molecule at a reactor's pressure can be far slower, and a surface far faster. The rates aren't checked against measurements, and an error of 10 kJ/mol changes one 8-fold at 300 °C. The methods share their entropies, whose error can be tenfold too, and isn't in the spread.", "200 °C": {"log10_of_the_rate_per_s": {"ωB97M-V": -28.8, "PBE0-D3(BJ)": -25.7, "r²SCAN-D4": -25.0, "ωB97M(2)": -28.8, "CCSD(T)": -28.5}, "spread_across_methods_in_powers_of_ten": 3.8, "in_ωB97M-V": {"set_by": "the products' parting", "ΔH_kJ_per_mol": 432, "log10_of_the_prefactor_of_exp(−ΔH/RT)_per_s": 18.8}}, "300 °C": {"log10_of_the_rate_per_s": {"ωB97M-V": -20.5, "PBE0-D3(BJ)": -17.9, "r²SCAN-D4": -17.3, "ωB97M(2)": -20.4, "CCSD(T)": -20.2}, "spread_across_methods_in_powers_of_ten": 3.1, "in_ωB97M-V": {"set_by": "the products' parting", "ΔH_kJ_per_mol": 431, "log10_of_the_prefactor_of_exp(−ΔH/RT)_per_s": 18.8}}, "400 °C": {"log10_of_the_rate_per_s": {"ωB97M-V": -14.6, "PBE0-D3(BJ)": -12.4, "r²SCAN-D4": -12.0, "ωB97M(2)": -14.6, "CCSD(T)": -14.4}, "spread_across_methods_in_powers_of_ten": 2.7, "in_ωB97M-V": {"set_by": "the products' parting", "ΔH_kJ_per_mol": 430, "log10_of_the_prefactor_of_exp(−ΔH/RT)_per_s": 18.7}}}, "species": [{"species": "AlMe2(NHEt)", "name": "(ethylamido)dimethylaluminium", "formula": "C4H12AlN", "spin": "singlet", "starts_relaxed": {"by the learned potential": 32, "by DFT, until clearly higher": 2}, "in_PBE0-D3(BJ)": {"bonds_to_the_centre": [{"ligand": "Me", "count": 2, "distances_Å": {"Al–C": 1.956}, "bond_order": 0.82, "relaxed_force_constant_N_per_m": 229, "ligand's_intrinsic_charge_e": -0.39}, {"ligand": "NHEt", "count": 1, "distances_Å": {"Al–N": 1.776}, "bond_order": 0.96, "relaxed_force_constant_N_per_m": 376, "ligand's_intrinsic_charge_e": -0.38}], "angles_degrees": {"C–Al–C": [124], "C–Al–N": [117, 118]}, "centre's_charge_e": {"intrinsic": 1.16, "Bader": 2.33}, "dipole_moment_D": 0.44, "highest_filled_level_eV": -6.57, "orbital_gap_eV": 6.18, "zero_point_energy_kJ_per_mol": 403.8, "entropy_at_298_K_J_per_mol_K": 418, "strongest_harmonic_infrared_bands_[cm⁻¹,km/mol]": [[713, 113], [774, 133], [1170, 116], [1220, 66], [3121, 68]], "atoms_Å": "Al 0.000 0.000 0.000; C -1.161 -1.484 -0.524; H -0.848 -2.431 -0.076; H -1.169 -1.621 -1.609; H -2.198 -1.308 -0.223; C 1.509 -0.159 1.230; H 1.188 -0.545 2.202; H 2.015 0.793 1.404; H 2.255 -0.864 0.850; C -0.845 2.424 -2.979; C -1.386 1.961 -1.637; N -0.350 1.597 -0.694; H -1.654 2.695 -3.661; H -0.248 1.637 -3.444; H -0.202 3.300 -2.856; H -2.034 2.744 -1.222; H -2.031 1.090 -1.790; H 0.234 2.387 -0.462"}}, {"species": "AlMe2", "name": "dimethylaluminium", "formula": "C2H6Al", "spin": "doublet", "⟨S²⟩_in_ωB97M-V": 0.751, "starts_relaxed": {"by the learned potential": 16, "by DFT, until clearly higher": 1}, "in_PBE0-D3(BJ)": {"bonds_to_the_centre": [{"ligand": "Me", "count": 2, "distances_Å": {"Al–C": 1.969}, "bond_order": 0.87, "relaxed_force_constant_N_per_m": 207, "ligand's_intrinsic_charge_e": -0.38}], "angles_degrees": {"C–Al–C": [118]}, "centre's_charge_e": {"intrinsic": 0.76, "Bader": 1.49}, "centre's_intrinsic_spin_population": 0.82, "dipole_moment_D": 0.43, "highest_filled_level_eV": -4.98, "orbital_gap_eV": 3.22, "zero_point_energy_kJ_per_mol": 182.5, "entropy_at_298_K_J_per_mol_K": 312, "strongest_harmonic_infrared_bands_[cm⁻¹,km/mol]": [[672, 60], [738, 74], [1185, 15], [3021, 20], [3096, 20]], "atoms_Å": "Al 0.000 0.000 0.000; C 1.318 0.238 1.444; H 0.907 0.658 2.362; H 1.767 -0.732 1.685; H 2.128 0.891 1.100; C 0.656 -0.666 -1.733; H 1.182 -1.616 -1.586; H -0.125 -0.820 -2.479; H 1.383 0.043 -2.143"}}, {"species": "NHEt", "name": "ethylaminyl radical", "formula": "C2H6N", "smiles": "CC[NH]", "spin": "doublet", "⟨S²⟩_in_ωB97M-V": 0.754}], "run_times": ["search over shapes, conformers and spins, with the learned potential OrbMol-v2, 3 runs (9 to 18 atoms): 15 to 91 s each on 4 vCPUs (AMD EPYC, Intel Xeon).", "PBE0-D3(BJ) relaxations and vibrations, in our DFT code (18 atoms): 101 s on 8 vCPUs (AMD EPYC).", "single points in four functionals, with PBE0's charges and bond orders, in our DFT code (18 atoms): 57 s on 8 vCPUs (AMD EPYC).", "PBE0-D3(BJ) relaxations and vibrations, in our DFT code, 2 runs (9 atoms): 27 to 30 s each on 4 vCPUs (AMD EPYC).", "single points in four functionals, with PBE0's charges and bond orders, in our DFT code, 2 runs (9 atoms): 35 to 47 s each on 4 vCPUs (AMD EPYC).", "CCSD(T) in a triple-zeta basis, and MP2 in a quadruple-zeta one, in our DFT code (18 atoms): 112 s on 16 vCPUs (AMD EPYC).", "CCSD(T) in a triple-zeta basis, and MP2 in a quadruple-zeta one, in our DFT code, 2 runs (9 atoms): 18 to 43 s each on 8 vCPUs (AMD EPYC).", "PBE0-D3(BJ) single points of the two unrelaxed fragments, in our DFT code (9 atoms): 13 s on 4 vCPUs (AMD EPYC)."]}